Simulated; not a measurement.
{"formula": "SrCN2", "space_group": "R-3m", "property": "the gap and the moments in a hybrid functional", "method": {"name": "a hybrid functional, starting from the crystal as relaxed in r²SCAN", "program": "dft", "settings": {"hybrid": "B3LYP"}, "run_in": "B3LYP", "as_run": ["The DFT code calculated the crystal as relaxed in r²SCAN, with no atom moved, in B3LYP, which has 20% exact exchange at every range, with parameters fitted to molecules."], "in_general": "Bands and any moments are made self-consistent in the hybrid from the ground state's magnetic order, with atoms held and without spin–orbit coupling. The less a crystal screens, the more exact exchange it needs. In our tests against 125 nonmagnetic solids' measured gaps, HSE06 was mostly nearer where PBE0 gave under 5 eV, which averaged 0.5 too wide. PBE0 was nearer above. Beyond 6.5 eV both fell short. The DFT code gives the levels and the moments, and our own scripts find the band edges among them."}, "notes": ["The DFT code calculated the crystal as relaxed in r²SCAN, with no atom moved, in B3LYP, which has 20% exact exchange at every range, with parameters fitted to molecules."], "values": {"band_gap_by_B3LYP_in_eV": 4.68}, "structure": {"cell": {"a": 3.973, "c": 15.095}, "sites": [["Sr", "3a", 0, 0, 0], ["C", "3b", 0, 0, 0.5], ["N", "6c", 0, 0, 0.4185]], "relaxed_in": "r²SCAN", "starting_structure": "a measured one from the Crystallography Open Database"}, "notes_on_the_results": {"notes": ["Band gap (B3LYP): 4.68 eV, indirect, from the zone-boundary point k = (0, 0, 1.5) to Γ. The least direct gap is 5.67 eV, at a point near k = (0.02, 0, 0.67). r²SCAN's own gap is 3.55 eV, and its least direct gap is 4.50 eV. Here k is in the reciprocal axes of the conventional cell."]}, "run_times": {"this_calculation": ["B3LYP single point with band energies (4 atoms, 108 k-points, bands at 3 k-points): 5 s on 16 vCPUs (AMD EPYC)."]}}